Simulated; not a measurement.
{"formula": "NbCo3", "space_group": "R-3m", "property": "orbital make-up of the electronic states", "method": {"name": "r²SCAN, with Löwdin's projections of the states", "program": "our DFT code", "known_error": "In our tests on 61 crystals, our DFT code and VASP agreed within 0.05 eV on a centre and 1 point on a share nine times in ten, but another choice of orbitals often changes a share by 10 to 60% of itself, and typically moves a centre by 0.1 eV, or by 0.3 for an early metal's d and 0.7 for a metal's p."}, "notes": ["Our DFT code projects the states on free atoms' orbitals, made orthogonal by Löwdin's method, and our own script averages over energy, so counts and shares are approximate.", "A shell's centre is the mean energy of the middle 80% of its filled states, over all its element's atoms, and its marks are the means around their 10% and 90% points. Its count includes its share of the bonds, so a formally empty shell has one too.", "Energies are from the Fermi level, and states are counted down to −12 eV, or −17 for Nb 4d. A shell may have gaps between its marks, so its centre is a mean and needn't be a level. Weight in a distant band can pull a mark far out, and the centre too.", "Densities of states are of both spins, and are converged to about 5%, except beside narrow peaks and in dips. Those at the Fermi level are averaged over about 0.1 eV, so beside a steep edge they take in its tail.", "The rest of the states lies in shells that aren't named, such as most elements' outer s, or in no orbital, as between the atoms. Most metals' empty p shells aren't projected on, so their neighbours' counts and shares take in part of that weight.", "The remaining notes are on the crystal's structure and ground state.", "r²SCAN puts the magnetic metals Cr, Fe and Co too low in energy beside many of their compounds, so one that has been made can seem unstable, most of all where that element is among its competing phases.", "r²SCAN can give a metal moments that are too large, or that the real one lacks, and can choose the wrong order."], "values": {"filled_shells": {"Nb 4d": {"electrons_per_atom": 4.4, "centre_eV": -3.1, "lower_mark_eV": -4.9, "upper_mark_eV": -1.0}, "Co 3d": {"electrons_per_atom": 7.9, "centre_eV": -1.96, "lower_mark_eV": -3.9, "upper_mark_eV": -0.5}}, "states_at_the_fermi_level_per_eV_per_atom": 0.69, "mean_states_per_eV_per_atom_in_ranges_from_the_fermi_level": {"−1.5 to 0 eV": 1.82, "−0.3 to 0 eV": 1.07, "0 to 0.3 eV": 0.42, "0 to 1.5 eV": 0.76}, "shares_at_the_fermi_level_percent": {"Co 3d": 85, "Nb 4d": 6, "the rest": 9}, "states_at_the_fermi_level_per_eV_per_atom_of_its_element": {"Nb 4d": 0.16, "Co 3d": 0.78}}, "structure": {"cell": {"a": 5.135, "c": 18.719}, "sites": [["Nb", "3a", 0, 0, 0], ["Nb", "6c", 0, 0, 0.2179], ["Co", "9e", 0.5, 0, 0], ["Co", "18h", 0.1578, 0.8422, 0.5564]], "relaxed_in": "r²SCAN", "starting_structure": "a calculated one from the Open Quantum Materials Database"}, "ground_state": {"method": "r²SCAN", "program": "our DFT code", "energy_above_hull_meV_per_atom": 42, "magnetic_order": "ferromagnetic"}, "notes_on_the_results": {"notes": ["Within 1.5 eV of the Fermi level the density of states, per eV and atom and averaged over about 0.1 eV, is highest (2.37) at −1.00 eV. Within 1.5 eV of the Fermi level it is lowest (0.38) at +0.20 eV.", "The remaining notes are on the crystal's structure and ground state.", "Another structure of this formula, one from the Materials Project in space group P6_3mc, lies 13 meV per atom below the crystal."]}, "run_times": {"this_property": ["Our DFT code, r²SCAN single point with density of states (12 atoms, 8×8×8 k-mesh, 15×15×15 k-mesh for the density of states, spin-polarised): 2.0 min on 16 vCPUs (Intel Xeon)."]}}